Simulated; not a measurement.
{"formula": "Pd6CuIn", "space_group": "P4/mmm", "property": "orbital make-up of the electronic states", "method": {"name": "r²SCAN, with Löwdin's projections of the states", "program": "our DFT code", "known_error": "In our tests on 61 crystals, our DFT code and VASP agreed within 0.05 eV on a centre and 1 point on a share nine times in ten, but another choice of orbitals often changes a share by 10 to 60% of itself, and typically moves a centre by 0.1 eV, or by 0.3 for an early metal's d and 0.7 for a metal's p."}, "notes": ["Our DFT code projects the states on free atoms' orbitals, made orthogonal by Löwdin's method, and our own script averages over energy, so counts and shares are approximate.", "A shell's centre is the mean energy of the middle 80% of its filled states, over all its element's atoms, and its marks are the means around their 10% and 90% points. Its count includes its share of the bonds, so a formally empty shell has one too.", "Energies are from the Fermi level, and states are counted down to −12 eV, or −17 for In 5s and In 5p. A shell may have gaps between its marks, so its centre is a mean and needn't be a level. Weight in a distant band can pull a mark far out, and the centre too.", "Densities of states are of both spins, and are converged to about 5%, except beside narrow peaks and in dips. Those at the Fermi level are averaged over about 0.1 eV, so beside a steep edge they take in its tail.", "The rest of the states lies in shells that aren't named, such as most elements' outer s, or in no orbital, as between the atoms. Most metals' empty p shells aren't projected on, so their neighbours' counts and shares take in part of that weight.", "These states are calculated without spin–orbit coupling, which would split In 5p."], "structure": {"cell": {"a": 3.943, "c": 7.747}, "sites": [["Pd", "1a", 0, 0, 0], ["Pd", "1b", 0, 0, 0.5], ["Pd", "4i", 0, 0.5, 0.2401], ["Cu", "1c", 0.5, 0.5, 0], ["In", "1d", 0.5, 0.5, 0.5]], "relaxed_in": "r²SCAN", "starting_structure": "a calculated one from the Alexandria database"}, "values": {"filled_shells": {"Pd 4d": {"electrons_per_atom": 9.4, "centre_eV": -2.59, "lower_mark_eV": -4.5, "upper_mark_eV": -0.7}, "Cu 3d": {"electrons_per_atom": 9.7, "centre_eV": -2.16, "lower_mark_eV": -3.7, "upper_mark_eV": -0.9}, "In 5s": {"electrons_per_atom": 1.1, "centre_eV": -6.4, "lower_mark_eV": -8.0, "upper_mark_eV": -1.5}, "In 5p": {"electrons_per_atom": 1.9, "centre_eV": -3.72, "lower_mark_eV": -5.7, "upper_mark_eV": -1.1}}, "states_at_the_fermi_level_per_eV_per_atom": 0.92, "mean_states_per_eV_per_atom_in_ranges_from_the_fermi_level": {"−1.5 to 0 eV": 1.59, "−0.3 to 0 eV": 1.11, "0 to 0.3 eV": 0.66, "0 to 1.5 eV": 0.34}, "shares_at_the_fermi_level_percent": {"Pd 4d": 83, "Cu 3d": 3, "In 5p": 3, "In 5s": 2, "the rest": 10}, "states_at_the_fermi_level_per_eV_per_atom_of_its_element": {"Pd 4d": 1.02, "Cu 3d": 0.22, "In 5s": 0.11, "In 5p": 0.19}}, "ground_state": {"method": "r²SCAN", "program": "our DFT code", "energy_above_hull_meV_per_atom": 33, "magnetic_order": "none"}, "notes_on_the_results": {"notes": ["Within 1.5 eV of the Fermi level the density of states, per eV and atom and averaged over about 0.1 eV, is highest (2.21) at the lower end of that range. Within 1.5 eV of the Fermi level it is lowest (0.18) at the upper end of that range."]}, "run_times": {"this_property": ["Our DFT code, r²SCAN single point with density of states (8 atoms, 405 k-points, 2,601-point k-mesh for the density of states): 14 s on 16 vCPUs (AMD EPYC)."]}}